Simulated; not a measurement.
{"formula": "CaCrF4", "space_group": "I4/mcm", "property": "magnetic ordering temperature, exchange couplings and magnons", "method": {"name": "r²SCAN+U (U = 1 eV on Cr) fit to collinear orders' energies, with a classical Monte Carlo", "program": "The DFT code and UppASD 6.0.2", "known_error": "On oxides and fluorides with a U it was mostly too low, and came within a quarter of the measured ordering temperature for 7 of 9 in our first test but only 1 of 11 in a second, where it gave 0.1 to 2 times the measured one, and it was far too high for a ferromagnetic iodide."}, "notes": ["These values belong to the calculated collinear order, which may well not be the real one, and another order would have others.", "The couplings are from the energies of collinear orders, with the relaxed crystal held. 14 runs were made, in cells of up to 24 atoms. The k-meshes have 30 to 75 points.", "The Curie–Weiss temperature is much rougher than an ordering temperature, and can have the wrong sign where couplings compete.", "A coupling's neighbours are the number of such pairs that an atom of its first site has, on average.", "With the same couplings, quantum spins S would have mean-field and Curie–Weiss temperatures (S + 1)/S times as large as these classical ones.", "With a U the couplings and magnons may still be too strong. Classical spins order too low, which can hide that in the temperature.", "The remaining notes are on the crystal's structure and ground state.", "In our tests on five chlorides and bromides, the gap in r²SCAN with a U was up to 1.5 eV too narrow. We have tested no fluoride, whose gap may be several eV too narrow.", "r²SCAN+U can choose the wrong magnetic order, or give one to a crystal that really has none."], "caution": "The crystal's structure or ground state is in some doubt; see the notes after the results.", "values": {"curie_temperature_K": 9.9, "mean_field_temperature_K": 17, "curie_weiss_temperature_K": 17, "model_keeps_the_order": true, "magnon_bandwidth_meV": 4.5, "spin_wave_stiffness_meV_Å2": 3.8, "exchange_stiffness_pJ_per_m": 0.08, "mean_spins_with_what_they_induce_μB": {"Cr": 4.0}, "chief_couplings": [{"pair": "Cr–Cr", "distance_Å": 3.83, "neighbours": 4, "J_meV": 1.1}, {"pair": "Cr–Cr", "distance_Å": 5.3, "neighbours": 2, "J_meV": 0.03}, {"pair": "Cr–Cr", "distance_Å": 5.42, "neighbours": 4, "J_meV": 0.01}, {"pair": "Cr–Cr", "distance_Å": 6.54, "neighbours": 8, "J_meV": 0.01}, {"pair": "Cr–Cr", "distance_Å": 7.58, "neighbours": 8, "J_meV": 0.0}, {"pair": "Cr–Cr", "distance_Å": 7.67, "neighbours": 2, "J_meV": -0.02}]}, "structure": {"cell": {"a": 5.421, "c": 10.592}, "sites": [["Ca", "4a", 0, 0, 0.25], ["Cr", "4d", 0, 0.5, 0], ["F", "16l", 0.185, 0.685, 0.13]], "relaxed_in": "r²SCAN+U (U = 1 eV on Cr)", "starting_structure": "a calculated one from the Alexandria database"}, "ground_state": {"method": "r²SCAN+U", "program": "dft", "energy_above_hull_meV_per_atom": 0, "magnetic_order": "ferromagnetic", "kind_of_order_is_decided_in_this_method": false}, "notes_on_the_results": {"notes": ["They are fitted to E = −Σ J e·e over pairs of unit vectors, so a positive J favours parallel spins. There are 7 couplings, out to 7.7 Å, which take in those of longer bonds. The fit misses the energies by 0.00 meV per spin, where those energies span 4.5 meV per spin.", "All of one atom's couplings add up to: Cr +4.50 meV.", "In the model this order is stable against every small turn, so no spiral, canting or other order lies lower.", "The magnons are from linear spin-wave theory without anisotropy. Their stiffness is the geometric mean of three principal values that run from 0.88 to 8.0 meV Å².", "The remaining notes are on the crystal's structure and ground state.", "The lowest calculated mixture of competing phases rests on the fitted energy of Cr, with which that metal's compounds are usually off by 0.1 eV for each of its atoms, and seldom by over 0.3. Alloys and other metal-rich compounds of Cr are left out in r²SCAN+U, and one of them might lower the mixture.", "The magnetic order is undecided, since the lowest states are too close to rank with confidence.", "The gap depends on the order: in r²SCAN+U and on the same k-points, another state, with opposed spins and no net moment, has a gap that is 0.17 eV wider."]}, "run_times": {"this_property": ["r²SCAN+U single point, 13 runs (spin-polarised): from 15 s (24 atoms, 36 k-points) to 65 s (24 atoms, 30 k-points) on 4 vCPUs (AMD EPYC), summing to 8.2 min.", "r²SCAN+U single point (24 atoms, 30 k-points, spin-polarised): 14 s on 16 vCPUs (AMD EPYC).", "UppASD, classical Heisenberg Monte Carlo temperature scan with the model's ground state and spin waves (2 spins and 28 couplings per cell, supercells of some thousands of spins): 38 s on 16 vCPUs (AMD EPYC).", "Together these used 47 vCPU-minutes."]}}